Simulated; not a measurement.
{"formula": "InAlTe3", "space_group": "Cc", "property": "point defect", "of": {"defect": "N on Te's site", "site": ["Te", "4a", 0.3629, 0.0712, 0.6335]}, "method": {"name": "r²SCAN+rVV10 supercell at one k-point, searched from several starting structures in PBEsol, corrected for its size, and set against HSE06's band edges", "program": "VASP 6.6.1, with our DFT code for the band edges and the permittivity, and pydefect 0.10.1 for the correction", "known_error": "Twenty-four acceptors' levels were 0.26 eV from measured ones on average, and mostly too deep; formation energies were 0.5 eV off for Schottky and Frenkel pairs, nearly all in halides, and a like calculation of neutral oxygen vacancies was 0.8 eV off."}, "notes": ["Only the nearest neighbours are listed, so longer bonds may be left out.", "The remaining notes are on the crystal's structure and ground state.", "The gap in r²SCAN+rVV10 is typically 20 to 30% too narrow, by our tests.", "With spin–orbit coupling a gap in r²SCAN+rVV10 is usually too narrow, so it needn't be nearer the real one than the gap without."], "caution": "Some of these results are doubtful; see the notes after them.", "structure": {"cell": {"a": 7.405, "b": 13.027, "c": 7.349, "beta": 106.73}, "sites": [["In", "4a", 0, 0.2481, 0], ["Al", "4a", 0.0296, 0.4167, 0.5079], ["Te", "4a", 0.3629, 0.0712, 0.6335], ["Te", "4a", 0.3873, 0.4259, 0.6466], ["Te", "4a", 0.4001, 0.2603, 0.0996]], "relaxed_in": "r²SCAN+rVV10", "starting_structure": "a calculated one, made by putting other elements into a structure from the Materials Project or the Crystallography Open Database and relaxing it with the learned potential PET-OMat"}, "values": {"stable_charges": null, "transition_levels": null, "formation_energy_with_fermi_level_at_valence_band_top_eV": null, "formation_energy_with_fermi_level_in_mid_gap_eV": null}, "ground_state": {"method": "r²SCAN+rVV10", "program": "our DFT code", "energy_above_hull_meV_per_atom": 0, "magnetic_order": "none"}, "notes_on_the_results": {"notes": ["Charges from +1 to −1 were calculated, in a supercell of 50 atoms whose images lie 11.8 Å apart. There, at one mean-value k-point, away from Γ, VASP relaxed ten defect structures with PBEsol, and then, with r²SCAN+rVV10, the best at each charge that the defect held. A relaxation stops, often at its first step in the second functional, once it is predicted to gain under 4 meV more in the first or 8 meV in the second, and that gain is counted. One that runs out of steps may have up to 50 meV left. The size correction (after Kumagai and Oba) uses a static permittivity of 10.4 to 13.3 by axis. Of three sites it is on the one that is lowest at a charge of −1, by 0.68 and 1.59 eV in PBEsol. Its other charges were started only there, and on another site its levels may differ.", "The band edges are HSE06's, by our DFT code, 1.6 eV apart. Aligned by the mean electrostatic potential, HSE06's valence-band top lies 0.24 eV below r²SCAN+rVV10's, and its conduction-band bottom 0.17 eV above r²SCAN+rVV10's, whose gap is 1.20 eV with the supercell's settings. These values leave out spin–orbit coupling, which narrows the ground state's gap by 0.14 eV. Unless it is said below, a deep level stays put while those edges move, so its depth changes by that edge's shift.", "The defect's levels aren't settled, since at a charge of +1 the whole cell rearranged. Started from the same rearrangement, the perfect supercell gains nothing that matters in PBEsol, so the rearrangement is the defect's own, and reaches too far for this cell.", "The study goes on without counting those runs of the defect, so none of the numbers below is settled. That leaves no calculated state at a charge of +1, though one there may be stable. It may lie far lower, so any formation energy below may be far too high, and any charge beyond those that were calculated is a guess. As the Fermi level rises through the gap, the defect's charge goes from 0 to −1. (0/−1) is shallow: no deeper state of its hole was found, and a hydrogen-like model with a calculated band mass of 0.53 free-electron masses binds it by roughly 0.055 eV.", "At a charge of −1, it has 2 Al at 1.83 Å and 1 In at 2.14 Å, where Te had 2 Al at 2.67 Å and 1 In at 2.85 Å, and lies 0.9 Å off the site.", "Formation energy, not settled: 2.40 eV with the Fermi level in mid-gap (3.14 eV at the valence-band top and 1.59 eV at the conduction-band bottom), under the conditions of growth that favour the defect most, with chemical potentials, counted from the elements at 0 K, of −2.07 eV for N and −0.02 eV for Te, in equilibrium with solid In₂Te₃ from our own calculations, solid AlN from the Materials Project and solid Al₂Te₅ from the Materials Project.", "At a charge of +1 at least one starting structure didn't settle, or rearranged the whole cell, and is left out.", "These further numbers aren't settled. A state at a charge of +1 isn't counted, since the whole cell rearranged. If it is counted, then by r²SCAN+rVV10's own states, at +1 and −1, the uncounted state at a charge of +1 misses being stable by 2.52 eV."]}, "run_times": {"this_property": ["Our DFT code, r²SCAN single point, 2 runs (10 atoms): 8 s (3×3×3 k-mesh) and 29 s (5×5×5 k-mesh) on 4 vCPUs (Intel Xeon 6975P-C).", "Our DFT code, r²SCAN single point with band energies, 2 runs (10 atoms, 3×3×3 k-mesh): 10 s (bands at 26 k-points) and 93 s (bands at 79 k-points) on 4 vCPUs (AMD EPYC).", "Our DFT code, r²SCAN single point with band energies (10 atoms, 3×3×3 k-mesh, bands at 17 k-points): 6 s on 16 vCPUs (Intel Xeon).", "Our DFT code, HSE06 single point with band energies (10 atoms, 45 k-points, bands at 4 k-points): 2.6 min on 16 vCPUs (AMD EPYC).", "Our DFT code, r²SCAN single point with band energies (10 atoms, 4×4×4 k-mesh, bands at 4 k-points): 19 s on 4 vCPUs (AMD EPYC).", "Our DFT code, r²SCAN DFPT Γ-point phonons, permittivity and Born charges with their ground state (10 atoms, 45 k-points, 5×5×5 k-mesh for the density and further k-points of its own for the field's response): 2.6 min on 16 vCPUs (AMD EPYC).", "pydefect, finite-size charge corrections, 10 runs: 2 to 3 s each on 4 vCPUs (AMD EPYC), summing to 29 s.", "Its runs, timed or not, include those on the perfect crystal, and any on an element, but not those behind its hull of competing phases."]}}